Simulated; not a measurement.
{"formula": "BaBeO2", "space_group": "P3_121", "property": "band gap", "method": {"name": "HSE06, without phonons or spin–orbit coupling, but for the values that name the coupling", "program": "dft", "known_error": "In our tests on four oxides of alkali or alkaline-earth metals to which it gave over 4 eV, HSE06 was 1.0 to 1.7 eV narrower than the measured band gap."}, "notes": ["HSE06's band edges were sought on its k-mesh, at points where the ground state's bands lie at or near their edges, and where its own levels pointed to a narrower gap. So a place that symmetry doesn't fix is usually taken from those bands, and is only rough.", "Coordinates of k are in the reciprocal axes of the conventional cell.", "In hindsight, the tests on four oxides probably overstate HSE06's error by about a fifth, since for Li₂O and CaO they set its indirect gap against a measured one that is probably direct. With its direct gaps for those two, HSE06 is about 0.8 to 1.35 eV too narrow."], "values": {"band_gap_eV": 5.8, "gap_type": "indirect", "valence_top_at": "near k = (0.2, 0, 0.46)", "conduction_bottom_at": "A", "least_direct_gap_eV": 5.86, "least_direct_gap_at": "near k = (0.12, 0, 0.43)", "band_gap_with_spin_orbit_eV": 5.77}, "structure": {"cell": {"a": 5.492, "c": 6.398}, "sites": [["Ba", "3a", 0.3459, 0, "1/3"], ["Be", "3b", 0.4239, 0, "5/6"], ["O", "6c", 0.1857, 0.749, 0.9621]], "relaxed_in": "r²SCAN", "starting_structure": "a guess, made by putting other elements into another crystal's structure, and relaxing or resizing it with learned potentials"}, "ground_state": {"method": "r²SCAN", "program": "dft", "energy_above_hull_meV_per_atom": 160, "band_gap_eV": 4.75, "magnetic_order": "none"}, "notes_on_the_results": {"notes": ["At their nearest, the two edges' k-points lie 0.27 Å⁻¹ apart.", "The gap with spin–orbit coupling is HSE06's, less the 0.03 eV that the coupling takes from the gap in r²SCAN on this structure.", "The remaining notes are on the crystal's structure and ground state.", "The crystal lies 160 meV per atom above another structure of this formula, one from our own calculations in space group Cmce."]}, "run_times": {"this_property": ["HSE06 single point with band energies (12 atoms, 36 k-points, bands at 5 k-points): 20 s on 16 vCPUs (Intel Xeon).", "r²SCAN+SOC single point with band energies (12 atoms, 72 k-points, with a search for the band edges over many further k-points): 25 s on 16 vCPUs (Intel Xeon).", "Together these used 12 vCPU-minutes.", "Of these, the runs added for a study of the band edges with spin–orbit coupling (methods run: r²SCAN+SOC) used 6.7 vCPU-minutes.", "A calculation may also rest on runs that weren't added for it."]}}